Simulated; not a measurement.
{"formula": "Au3(AsF6)2F6", "space_group": "P2_1/c", "property": "Mössbauer parameters", "of": {"nucleus": "197Au"}, "method": {"name": "r²SCAN+rVV10", "program": "dft", "known_error": "Those of linear gold(I) were 11 to 38% too small, and those of square-planar gold(III) up to 1.9 mm/s off, most of all where the measured one is near zero. These runs use the DFT code's usual PAW data, as the ground state did."}, "notes": ["The hyperfine field rests on the calculated magnetic order, leaves out its orbital and dipolar parts, which can be as large, and isn't given as a value. It has hardly been tested at this nucleus, and may be several times off.", "Spin–orbit coupling is left out, which can move the gradients at and beside Au. In our tests it moved some heavy elements' by next to nothing, and Bi's in Bi₂Se₃ by over half.", "The gradients are those of the magnetic state, whose order, uneven filling of the orbitals or slight distortion can give a site a gradient or an asymmetry that the structure's symmetry forbids.", "The line was fitted to shifts from −1.47 to +2.45 mm/s, so one outside that range may be further off.", "The remaining notes are on the crystal's structure and ground state.", "Without a U, the gap in r²SCAN+rVV10 of a compound with moments on an open d shell can be several times too narrow.", "With spin–orbit coupling a gap in r²SCAN+rVV10 is usually too narrow, so it needn't be nearer the real one than the gap without.", "r²SCAN+rVV10 can choose the wrong magnetic order, or give one to a crystal that really has none."], "caution": "The crystal's structure or ground state is in some doubt; see the notes after the results.", "structure": {"cell": {"a": 8.798, "b": 8.215, "c": 9.839, "beta": 119.98}, "sites": [["Au", "2a", 0, 0, 0], ["Au", "4e", 0.1706, 0.1617, 0.3755], ["As", "4e", 0.3619, 0.6253, 0.2245], ["F", "4e", 0.0996, 0.2184, 0.6901], ["F", "4e", 0.1421, 0.5316, 0.7505], ["F", "4e", 0.1989, 0.1371, 0.9928], ["F", "4e", 0.1863, 0.6263, 0.2576], ["F", "4e", 0.2146, 0.0267, 0.5592], ["F", "4e", 0.2546, 0.7293, 0.5808], ["F", "4e", 0.4439, 0.0419, 0.8415], ["F", "4e", 0.4774, 0.7363, 0.8686], ["F", "4e", 0.486, 0.105, 0.3349]], "relaxed_in": "r²SCAN+rVV10", "starting_structure": "a guess, made by putting other elements into another crystal's structure, and relaxing or resizing it with learned potentials"}, "values": {"sites": {"Au1": {"isomer_shift_mm_per_s": null, "quadrupole_splitting_mm_per_s": -2.63, "Vzz_1e21_V_per_m2": -24.6, "asymmetry": 0.21, "Vzz_axis": "at 87° to its shortest bond (to F)", "contact_hyperfine_field_T": null}, "Au2": {"isomer_shift_mm_per_s": null, "quadrupole_splitting_mm_per_s": -3.3, "Vzz_1e21_V_per_m2": -31.1, "asymmetry": 0.06, "Vzz_axis": "at 90° to its shortest bond (to F)", "contact_hyperfine_field_T": null}}}, "ground_state": {"method": "r²SCAN+rVV10", "program": "dft", "energy_above_hull_meV_per_atom": 0, "magnetic_order": "antiferromagnetic"}, "notes_on_the_results": {"notes": ["The parameters are for atoms at rest. Velocities are for the γ ray of 77.3 keV. The splitting has the sign of eQVzz, for the ground level's tabulated quadrupole moment Q of +547 mb (Stone, IAEA, INDC(NDS)-0833, 2021). A site's number counts its element's sites in the structure's order.", "At Au1 the isomer shift comes out as −6.12 mm/s.", "At Au1 the calculation gives a contact hyperfine field of size 151.6 T.", "At Au2 the isomer shift comes out as −1.48 mm/s.", "At Au2 the calculation gives a contact hyperfine field of size 4.1 T.", "By Löwdin's projections in the DFT code, Au1's d orbitals hold 9.21 electrons, and dxy + dx²−y² − (dxz + dyz)/2 − dz² is −0.62, with z along the axis of Vzz; Au2's d orbitals hold 8.82 electrons, and dxy + dx²−y² − (dxz + dyz)/2 − dz² is −0.91, with z along the axis of Vzz. These counts move charge from anions to cations, so they compare only between sites with like neighbours, and to about 0.03 electron. A positive imbalance makes Vzz more positive, but uneven p orbitals, which aren't counted, often outweigh it.", "The isomer shift is against a source in Pt, from the density at the nucleus by a straight line that is fitted to the measured shifts of 12 sites. It misses those by nearly a fifth of their range, so the shift isn't given as a value.", "The remaining notes are on the crystal's structure and ground state.", "The ground state's band edges weren't searched for again with spin–orbit coupling, so its gap with that may be too wide."]}, "run_times": {"this_property": ["r²SCAN+rVV10 single point with electric field gradients (46 atoms, 72 k-points, spin-polarised): 3.6 min on 16 vCPUs (Intel Xeon).", "r²SCAN+rVV10 single point (46 atoms, 72 k-points, spin-polarised): 3.0 min on 16 vCPUs (AMD EPYC).", "Together these used 1.8 vCPU-hours."]}}